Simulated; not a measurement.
{"material": "amorphous Al₀.₇Ti₀.₃O₁.₄₁N₀.₁₆ on 4H-SiC", "family": "amorphous insulators on GaN and silicon carbide", "design": {"channel": "4H-SiC", "host": "Al", "guest": "Ti", "share": 0.3, "nitrogen": 0.1}, "what": "band alignment of amorphous Al₀.₇Ti₀.₃O₁.₄₁N₀.₁₆ on 4H-SiC(0001)", "method": "The line-up is the mean of 10 stacks in r²SCAN, and the insulator's edges are the median of 6 vibrating cells in dielectric-dependent PBE0. All were quenched with the learned potential PET-MAD. The channel's edges are HSE06's, with spin–orbit coupling. The code is our DFT code, but for the channel's lattice and spin–orbit shift and the permittivity, which are VASP's. The interfaces are abrupt, with no interlayer. A stack has a gap if r²SCAN gives it over 0.3 eV at its one k-point. The others are averaged in, and the barriers are unsound if they are the majority. The optical permittivity is from r²SCAN in VASP.", "check_against_measurements": {"summary": "Barriers for holes were compared with 18 photoemission values from three groups, mostly of simple oxides on GaN. A change of insulator within one group's values was 0.63 eV off, against 1.03 eV for predicting no change, but among the metal oxides alone it was hardly better than predicting no change. Barriers for electrons failed the same check (1.6 eV off, no better than no change), and oxynitrides, the interface's own dipole and the other properties are unchecked.", "properties": {"barrier for holes": {"bar": "missed, with an error in a change of 0.63 eV, where 0.5 was allowed and predicting no change gives 1.03", "least_change_taken_as_resolved": "0.65 eV"}}, "failed": {"barrier for electrons": "an error in a change of 1.63 eV, against a bar of 0.50 and 1.60 for predicting no change"}}, "known_limit": "Against 12 measured cases on GaN and SiC, ten of this method's conduction edges were within about 0.8 eV, as often high as low. MgO's was about 3 eV too low, and that of an oxide of Al and Ti 1.5 eV too high. So a change in the barrier for electrons between insulators was no better than predicting none.", "caveats": ["By our own rule, a cell is partly crystallised if its cations' strongest Bragg peak is over half a perfect crystal's. Glassy ones have 0.15 to 0.4 of it, and some lie between.", "The hybrid's gaps of these glasses can miss those of real films by about 2 eV either way. Silica's is 9.9 eV against a measured 8.9 (Afanas'ev and Stesmans, 2000), and MgO's barriers on GaN are 2.3 eV for holes and 0.1 for electrons, against a measured 1.2 and 2.8 (Supardan and colleagues, 2019)."], "why_null": "On GaN, this method put the conduction edge about 3 eV too low for MgO, and 1.5 eV too high for an oxide of Al and Ti, so it gives no barrier for electrons for insulators like those.", "against_photoemission": "This very pair wasn't compared. In the check's Al₂O₃ on 4H-SiC, the insulator's conduction edge over the channel's valence edge is 0.82 eV below one group's measured value, and the barrier for holes is 0.71 eV above one group's measured value. Nitrogen moves the valence edge, and this design may miss by another amount.", "percent_of_stacks_with_a_gap": 100.0, "channel_gap_ev": 3.137, "values": {"electron_barrier_ev": null, "hole_barrier_ev": 2.074, "insulator_gap_ev": 5.38, "density_g_cm3": 3.079, "optical_permittivity": 3.427}, "standard_errors_of_sampling": {"electron_barrier_ev": null, "hole_barrier_ev": 0.139, "insulator_gap_ev": 0.165, "density_g_cm3": 0.048, "optical_permittivity": 0.032}, "partly_crystallised_but_counted_with_the_rest": {"stacks": "0 of 10", "cells_of_the_glass": "0 of 6"}, "definitions": "The barrier for holes is the channel's valence edge less the insulator's, and that for electrons is the insulator's conduction edge less the channel's. By our own rule, the glass's valence edge passes over one filled level for every 20 anions, which in oxides usually puts it 0.2 to 0.7 eV under the highest, and with nitrogen can put it further. Its conduction edge passes over up to as many empty levels that are spread over fewer than ten atoms.", "run_times": ["r²SCAN and HSE06 on the channel's crystal in our DFT code (8 atoms): 8 s on 16 vCPUs (Intel Xeon).", "melt, quench and vibrations of the glass with PET-MAD, 6 runs (121 atoms): 2,040 to 2,513 s each on 4 vCPUs (AMD EPYC).", "r²SCAN relaxation of the glass in our DFT code, 6 runs (121 atoms): 172 to 491 s each on 16 vCPUs (AMD EPYC, Intel Xeon).", "levels of the glass in our DFT code, once with HSE06 and twice with dielectric-dependent PBE0, 6 runs (121 atoms): 249 to 931 s each on 16 vCPUs (AMD EPYC, Intel Xeon).", "melt and quench of the insulator on the channel with PET-MAD, 10 runs (290 atoms): 516 to 2,586 s each on 16 vCPUs (AMD EPYC, Intel Xeon).", "r²SCAN relaxation of the stack in our DFT code, 10 runs (386 atoms): 250 to 949 s each on 16 vCPUs (Intel Xeon)."]}